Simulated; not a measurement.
{"formula": "LiHSeO3", "space_group": "P2_12_12_1", "property": "band gap under pressure", "method": {"name": "r²SCAN, from cells of slightly less and more volume with the shape and atoms relaxed, at 0 K", "program": "dft", "known_error": "In our tests of r²SCAN on nine mostly stiff crystals without moments, the gap's dE/d ln V was on average 1.0 eV from the measured one and its dE/dP 7 meV per GPa, though a soft crystal's error per GPa can be many times that."}, "notes": ["The remaining notes are on the crystal's structure and ground state.", "The gap in r²SCAN is typically 20 to 30% too narrow, by our tests."], "caution": "Some of these results are doubtful; see the notes after them.", "structure": {"cell": {"a": 5.058, "b": 5.223, "c": 11.191}, "sites": [["Li", "4a", 0.0067, 0.0666, 0.1671], ["H", "4a", 0.0174, 0.0626, 0.5803], ["Se", "4a", 0.1182, 0.4845, 0.6027], ["O", "4a", 0.1424, 0.4135, 0.1929], ["O", "4a", 0.1808, 0.1437, 0.6155], ["O", "4a", 0.2366, 0.5422, 0.4658]], "relaxed_in": "r²SCAN", "starting_structure": "a calculated one from the Materials Project"}, "values": {"gap_slope_with_pressure_meV_per_GPa": 23.0, "gap_slope_with_log_volume_eV": -0.53, "least_direct_gap_slope_with_log_volume_eV": -1.05, "hydrostatic_bulk_modulus_GPa": 22.8}, "ground_state": {"method": "r²SCAN", "program": "dft", "energy_above_hull_meV_per_atom": 0, "band_gap_eV": 4.87, "magnetic_order": "none"}, "notes_on_the_results": {"notes": ["With 2% less and more volume (steps of 0.02 in ln V), and the shape and atoms relaxed, the pressure changes by +0.47 and −0.44 GPa, which is a bulk modulus of 22.8 GPa. Each 1% of volume changes a by 0.58%, b by 0.20% and c by 0.22%.", "The r²SCAN gap changes by +13 meV when squeezed and by −9 meV when stretched, so dE/d ln V is −0.53 eV and dE/dP is 23.0 meV per GPa.", "The least direct gap changes by +25 meV when squeezed and by −17 meV when stretched, so its dE/d ln V is −1.05 eV and its dE/dP is 46.0 meV per GPa.", "A slope of under 1 eV in the volume is within the method's error, so even its sign is unsure."]}, "run_times": {"this_property": ["r²SCAN relaxation in a fixed cell, 6 runs (24 atoms, 144 k-points): from 21 s (2 steps) to 56 s (7 steps) on 16 vCPUs (AMD EPYC), summing to 4.3 min.", "r²SCAN single point with band energies, 3 runs (24 atoms, 32 k-points, bands at 23 k-points): 25 to 26 s each on 4 vCPUs (AMD EPYC), summing to 76 s.", "Together these used 74 vCPU-minutes."]}}